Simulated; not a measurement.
{"material": "amorphous SiO₂/largely crystalline HfO₂ with an oxide layer of 75% La and 25% Dy", "family": "dipole layers between amorphous silica and largely crystalline hafnia", "design": {"dopant": "La", "codopant": "Dy", "share": 25}, "added_cations_1e14_per_cm2": {"Dy": 1.81, "La": 5.44}, "method": "Learned potentials made this structure. NEP89 quenched the two films, and PET-MAD relaxed them, and then, with every mass set to 25 u, melted the middle of the stack at 5000 K, held it at 3200 K for 4.5 ps, cooled it to 1400 K in 9 ps and then to 100 K, and relaxed it. r²SCAN in our DFT code at 500 eV (PAW, Γ point, dipole correction) then relaxed it for up to 12 steps, towards 0.12 eV/Å. Atoms tagged 0 stayed where the potentials put them, and those tagged 2 moved as one body. The undoped stacks' and crystalline oxides' values were calculated beforehand in our DFT code, with the same PAW files. A threshold shift is the vacuum step of a blank, which is the same stack with a layer of HfO₂, less this stack's. The learned potential is poor for open 4f shells, so it melted Y in place of Dy, and only the DFT relaxation tells the two apart. There Dy is trivalent, with its 4f electrons held in the core, so their levels are left out of the gap.", "check_against_measurements": "This method missed its check: for six elements, differences between mean shifts were 0.32 V off, where 0.25 was allowed and predicting no change gives 0.44. That supports a large change's direction, and not its size. The other quantities are unchecked. Measured with Dy alone, in other stacks: about −0.25 V from a 1 nm cap, of which an unknown share reached the interface (Van Elshocht et al., Journal of Vacuum Science and Technology B 27, 209, 2009).", "limits": "There is no silicon channel, gate metal or fixed charge, and the layer was put at the interface by hand. The potentials have no explicit long-range electrostatics. PET-MAD's energies favour large dipoles more than r²SCAN's do, so it probably exaggerates differences between layers. The slab's free faces can set its gap. The melt's height is fixed by an assumed volume for each oxide, which the added thickness mostly repeats.", "note": "This is one small glass. Its step scatters from glass to glass by 0.6 to 1.2 V, depending on the layer, so only the mean of many is a prediction. A state's shares are as our DFT code divides it among the atoms, and another division would give other shares.", "caution": "Some of these results are doubtful; see the notes after them.", "zero_of_the_shifts": "The blank only adds HfO₂ to HfO₂, which should shift nothing, yet its vacuum step lies 0.26 ± 0.05 V from that of the stack with no layer, for an unknown cause. So the zero of these shifts is unsure by about that much, and those from the blank were mostly more negative than the measured ones.", "threshold_shift_of_all_cells_V": {"mean": -0.62, "standard_error": 0.06, "cells": 127, "mean_from_the_stack_with_no_layer": -0.359}, "r2SCAN": {"vacuum_step_hafnia_less_silica_eV": -0.437, "slab_gap_eV": 3.946, "highest_filled_state_shares": {"O": 0.94, "Si": 0.0, "Hf": 0.05, "Dy": 0.0, "La": 0.02}, "lowest_empty_state_shares": {"O": 0.55, "Si": 0.17, "Hf": 0.0, "Dy": 0.0, "La": 0.28}, "threshold_shift_V": -1.18, "largest_force_left_eV_per_angstrom": 1.164, "dopants": {"Dy": {"effective_coordination_number": 4.73, "oxygen_bond_angstrom": 2.25, "share_of_its_oxygens_on_Si": 0.6, "share_of_its_oxygens_on_Hf": 0.4}, "La": {"effective_coordination_number": 5.1, "oxygen_bond_angstrom": 2.402, "share_of_its_oxygens_on_Si": 0.55, "share_of_its_oxygens_on_Hf": 0.48}}, "Si_O_Si_bridges": 38, "oxygens_on_one_Si": 20, "O_O_bonds": 0}, "structure_from_the_learned_potentials": {"cell_angstrom": [10.5, 10.5, 29.0], "elements": "O O O O Si O Si O O O O O Si O O Si Si Si O Si Si O O O Si O Si O O Si O O O Si O O O O O Si Si O O Si O O O O O Si Si O O O O O O Si Si O Si O O O Si Si O O Si O O Si O O Hf Hf O O O O O O O O O Hf Hf O Hf O Hf Hf Hf Hf O O Hf O Hf O O O O O O O O Hf Hf O Hf Hf Hf O O O Hf O O O O O O Hf O Hf O O O O O O Hf Hf O O O Hf O O O O Hf Hf O O Dy La Dy O O O O O O La O La O La O La O La", "tags": "10110000110111101011100100001110110111110001000101110100000011100101001011211212112221121211122221221211121222221122222121121111121221211112221211111111111111111111", "positions_angstrom": [[2.688, 6.91, 10.35], [8.443, 6.073, 7.546], [9.989, 3.94, 13.898], [5.2, 9.989, 11.575], [9.724, 2.888, 8.028], [2.887, 0.908, 7.732], [4.263, 3.494, 6.7], [10.034, 6.24, 5.536], [1.025, 9.401, 9.682], [1.622, 8.976, 19.321], [4.219, 4.968, 6.033], [9.128, 6.377, 10.066], [3.433, 1.764, 8.961], [4.336, 8.734, 9.35], [4.636, 10.378, 18.767], [7.697, 0.242, 5.557], [1.457, 0.204, 10.631], [8.454, 5.959, 5.913], [8.102, 1.723, 11.633], [7.89, 3.351, 16.597], [9.773, 4.966, 15.124], [3.634, 6.554, 7.895], [2.22, 6.694, 5.73], [0.014, 0.63, 11.224], [1.938, 1.7, 6.646], [7.77, 4.581, 5.323], [6.352, 8.117, 5.817], [4.83, 7.526, 5.673], [7.451, 4.366, 9.384], [5.183, 9.966, 9.939], [10.395, 3.177, 11.493], [3.028, 2.708, 5.944], [8.927, 8.844, 8.761], [8.634, 5.303, 8.938], [8.655, 2.882, 6.84], [9.343, 1.957, 9.293], [8.361, 3.809, 18.106], [6.326, 3.126, 16.49], [2.179, 1.585, 10.01], [9.516, 1.899, 10.914], [7.491, 9.409, 8.2], [9.236, 10.458, 5.114], [0.541, 7.594, 7.631], [2.998, 7.441, 15.955], [6.641, 9.567, 5.085], [3.904, 3.24, 8.292], [10.012, 4.357, 8.662], [6.73, 9.879, 9.525], [6.643, 8.289, 7.4], [4.025, 7.08, 9.444], [0.664, 3.315, 12.987], [4.185, 9.854, 13.803], [7.672, 0.173, 7.191], [7.673, 5.76, 12.164], [0.144, 10.117, 7.398], [0.609, 8.67, 5.23], [5.844, 3.1, 6.529], [0.024, 8.908, 8.479], [0.727, 7.261, 6.031], [7.322, 1.73, 5.005], [8.693, 6.91, 11.658], [5.192, 6.337, 10.281], [4.776, 4.919, 12.984], [1.306, 0.767, 5.474], [0.179, 10.134, 5.768], [3.969, 0.239, 12.498], [0.671, 2.4, 7.446], [1.79, 4.481, 12.656], [3.73, 6.478, 6.297], [7.495, 7.1, 5.271], [4.712, 0.984, 9.547], [7.357, 3.101, 5.912], [0.308, 4.768, 16.327], [10.27, 6.968, 12.156], [7.312, 7.092, 23.567], [3.011, 10.475, 19.802], [9.381, 5.447, 20.393], [8.46, 1.843, 23.995], [7.107, 1.401, 19.239], [8.786, 3.594, 22.182], [2.54, 3.118, 15.987], [2.882, 7.599, 14.326], [3.21, 5.339, 23.992], [0.813, 3.59, 21.989], [0.774, 8.842, 23.947], [2.24, 1.198, 16.388], [2.047, 4.723, 17.285], [8.462, 8.841, 23.995], [9.568, 3.63, 19.581], [6.061, 3.595, 21.982], [9.032, 0.195, 15.757], [5.398, 9.669, 15.478], [2.349, 7.194, 20.233], [7.313, 3.593, 23.568], [3.216, 8.846, 23.991], [6.02, 8.844, 23.936], [4.652, 8.845, 22.462], [1.521, 7.99, 16.443], [9.904, 8.843, 22.473], [3.215, 1.843, 23.991], [1.831, 6.294, 18.633], [3.532, 3.593, 22.174], [9.402, 10.365, 18.053], [3.744, 1.882, 20.409], [0.952, 3.726, 19.023], [3.536, 7.093, 22.182], [9.363, 8.69, 16.059], [4.652, 1.845, 22.461], [7.316, 0.091, 23.568], [0.771, 1.844, 23.95], [9.903, 1.844, 22.474], [2.065, 3.591, 23.572], [8.439, 0.158, 19.787], [4.13, 0.695, 16.146], [8.785, 7.096, 22.176], [6.015, 5.344, 23.939], [2.065, 7.093, 23.572], [6.062, 7.091, 21.98], [0.814, 7.096, 21.988], [9.385, 7.273, 18.222], [3.535, 0.096, 22.175], [3.992, 8.495, 20.244], [6.714, 6.838, 18.602], [2.07, 0.092, 23.573], [9.522, 10.251, 13.851], [8.307, 7.255, 19.875], [8.826, 2.132, 16.136], [6.613, 9.236, 17.082], [9.67, 1.793, 20.378], [0.768, 5.347, 23.94], [7.073, 0.108, 14.788], [8.458, 5.346, 23.991], [4.649, 5.342, 22.464], [5.578, 8.552, 18.633], [6.019, 1.846, 23.935], [2.213, 1.07, 18.335], [3.39, 5.409, 20.574], [2.671, 3.603, 20.135], [9.588, 8.792, 20.388], [8.788, 0.093, 22.182], [0.814, 0.092, 21.992], [6.063, 0.092, 21.982], [0.145, 8.753, 17.794], [9.899, 5.346, 22.467], [8.237, 4.678, 15.674], [2.554, 10.238, 11.749], [7.731, 10.295, 12.681], [6.255, 4.26, 11.311], [3.412, 3.439, 13.881], [4.193, 8.263, 16.739], [3.552, 3.815, 18.43], [7.103, 9.024, 19.871], [3.214, 5.848, 16.165], [8.012, 8.349, 11.824], [6.074, 7.902, 14.609], [7.703, 7.092, 16.268], [0.664, 0.061, 16.009], [4.776, 7.198, 12.884], [9.631, 6.511, 14.742], [0.437, 8.356, 14.183], [4.264, 1.809, 12.622], [0.986, 5.604, 10.746], [1.525, 2.138, 13.617], [5.246, 2.077, 18.147]]}, "structure_after_r2SCAN": {"cell_angstrom": [10.5, 10.5, 29.0], "elements": "O O O O Si O Si O O O O O Si O O Si Si Si O Si Si O O O Si O Si O O Si O O O Si O O O O O Si Si O O Si O O O O O Si Si O O O O O O Si Si O Si O O O Si Si O O Si O O Si O O Hf Hf O O O O O O O O O Hf Hf O Hf O Hf Hf Hf Hf O O Hf O Hf O O O O O O O O Hf Hf O Hf Hf Hf O O O Hf O O O O O O Hf O Hf O O O O O O Hf Hf O O O Hf O O O O Hf Hf O O Dy La Dy O O O O O O La O La O La O La O La", "tags": "10110000110111101011100100001110110111110001000101110100000011100101001011211212112221121211122221221211121222221122222121121111121221211112221211111111111111111111", "positions_angstrom": [[2.567, 6.759, 10.302], [8.443, 6.073, 7.546], [9.759, 3.769, 13.896], [5.2, 10.02, 11.588], [9.724, 2.888, 8.028], [2.887, 0.908, 7.732], [4.263, 3.494, 6.7], [10.034, 6.24, 5.536], [1.055, 9.401, 9.622], [0.814, 9.011, 19.173], [4.219, 4.968, 6.033], [9.128, 6.354, 10.055], [3.415, 1.769, 8.957], [4.235, 8.715, 9.41], [3.942, 10.366, 18.572], [7.697, 0.242, 5.557], [1.407, 0.23, 10.535], [8.454, 5.959, 5.913], [7.989, 1.606, 11.521], [7.057, 3.316, 16.274], [9.202, 4.843, 14.988], [3.634, 6.554, 7.895], [2.22, 6.694, 5.73], [-0.046, 0.538, 11.161], [1.938, 1.7, 6.646], [7.77, 4.581, 5.323], [6.352, 8.117, 5.817], [4.83, 7.526, 5.673], [7.437, 4.342, 9.368], [5.128, 9.936, 9.95], [10.338, 3.013, 11.581], [3.028, 2.708, 5.944], [8.924, 8.858, 8.769], [8.614, 5.287, 8.934], [8.655, 2.882, 6.84], [9.348, 1.949, 9.28], [7.462, 3.856, 17.779], [5.472, 3.148, 16.042], [2.109, 1.658, 9.957], [9.44, 1.802, 10.902], [7.491, 9.409, 8.2], [9.236, 10.458, 5.114], [0.541, 7.594, 7.631], [2.3, 7.436, 15.902], [6.641, 9.567, 5.085], [3.904, 3.24, 8.292], [10.012, 4.357, 8.662], [6.68, 9.823, 9.53], [6.643, 8.289, 7.4], [3.931, 7.057, 9.452], [0.516, 3.126, 13.132], [3.787, 9.603, 13.622], [7.672, 0.173, 7.191], [7.643, 5.649, 12.085], [0.144, 10.117, 7.398], [0.609, 8.67, 5.23], [5.844, 3.1, 6.529], [0.024, 8.908, 8.479], [0.727, 7.261, 6.031], [7.322, 1.73, 5.005], [8.708, 6.768, 11.66], [5.094, 6.325, 10.288], [4.516, 4.832, 13.005], [1.306, 0.767, 5.474], [0.179, 10.134, 5.768], [3.852, 0.169, 12.438], [0.671, 2.4, 7.446], [1.721, 4.194, 12.835], [3.73, 6.478, 6.297], [7.495, 7.1, 5.271], [4.668, 0.955, 9.546], [7.357, 3.101, 5.912], [-0.431, 4.625, 16.316], [10.262, 6.662, 12.199], [6.363, 7.076, 23.416], [2.274, 10.47, 19.528], [8.486, 5.379, 20.205], [7.511, 1.826, 23.844], [6.285, 1.414, 18.923], [7.837, 3.577, 22.031], [2.088, 3.122, 15.995], [2.224, 7.588, 14.272], [2.26, 5.322, 23.842], [-0.137, 3.573, 21.838], [-0.176, 8.825, 23.797], [1.568, 1.177, 16.01], [1.351, 4.686, 17.183], [7.512, 8.824, 23.844], [8.678, 3.614, 19.294], [5.111, 3.578, 21.832], [8.333, 0.138, 15.653], [4.841, 9.589, 15.377], [1.474, 7.204, 20.092], [6.363, 3.576, 23.418], [2.266, 8.829, 23.841], [5.07, 8.827, 23.786], [3.702, 8.828, 22.311], [0.814, 7.954, 16.345], [8.954, 8.826, 22.322], [2.265, 1.826, 23.84], [1.037, 6.286, 18.495], [2.582, 3.576, 22.023], [8.578, 10.331, 17.895], [2.872, 1.844, 20.252], [0.111, 3.675, 18.875], [2.587, 7.076, 22.031], [8.655, 8.619, 15.87], [3.702, 1.828, 22.311], [6.366, 0.075, 23.418], [-0.179, 1.827, 23.799], [8.954, 1.827, 22.323], [1.116, 3.574, 23.421], [7.56, 0.164, 19.59], [3.48, 0.674, 15.803], [7.835, 7.079, 22.026], [5.066, 5.327, 23.788], [1.116, 7.076, 23.422], [5.113, 7.074, 21.83], [-0.135, 7.079, 21.837], [8.647, 7.281, 18.087], [2.586, 0.079, 22.024], [3.175, 8.462, 20.05], [5.958, 6.793, 18.466], [1.12, 0.076, 23.423], [9.017, 10.346, 13.796], [7.529, 7.245, 19.722], [7.978, 2.048, 15.964], [5.971, 9.164, 16.989], [8.731, 1.827, 20.196], [-0.182, 5.33, 23.79], [6.488, -0.036, 14.57], [7.508, 5.329, 23.841], [3.699, 5.326, 22.313], [4.813, 8.502, 18.496], [5.07, 1.829, 23.785], [1.649, 1.066, 18.003], [2.439, 5.389, 20.475], [1.779, 3.56, 20.029], [8.757, 8.797, 20.245], [7.838, 0.076, 22.032], [-0.136, 0.075, 21.842], [5.113, 0.075, 21.831], [-0.59, 8.78, 17.642], [8.95, 5.329, 22.317], [7.591, 4.531, 15.291], [2.543, 10.229, 11.548], [7.348, 10.225, 12.511], [6.078, 4.337, 11.262], [3.448, 3.254, 14.097], [3.487, 8.279, 16.653], [2.791, 3.855, 18.418], [6.287, 9.001, 19.764], [2.547, 5.852, 16.135], [8.225, 8.266, 11.985], [5.451, 7.749, 14.616], [7.078, 6.95, 16.184], [-0.047, -0.02, 16.033], [4.119, 7.08, 12.94], [9.082, 6.387, 14.615], [-0.216, 8.322, 14.097], [4.12, 1.716, 12.68], [0.929, 5.318, 10.836], [1.245, 1.878, 13.844], [4.368, 2.105, 17.878]]}, "notes_on_the_results": {"known_limit": "Where our DFT code holds a lanthanide's 4f shell in the core, it uses pslibrary's PAW files with an added f projector. That projector was set by agreement with VASP, so a repeat in VASP isn't wholly independent. "}, "run_times": ["melt and quench of 2 cells with the learned potential PET-MAD, 64 runs (164 atoms): 2,838 to 6,521 s each on 4 vCPUs (AMD EPYC, Intel Xeon).", "r²SCAN relaxation in our DFT code, 127 runs (164 atoms): 148 to 838 s each on 16 vCPUs (AMD EPYC, Intel Xeon).", "HSE06 single point in our DFT code, 4 runs (164 atoms): 502 to 893 s each on 16 vCPUs (AMD EPYC, Intel Xeon)."]}